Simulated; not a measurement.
{"formula": "Li2NbF6", "space_group": "P-31m", "property": "Bader charges", "method": {"name": "r²SCAN, with Bader's analysis of the density", "program": "our DFT code", "known_error": "In our tests on over 100 crystals, our DFT code's and VASP's mean charges of an element differed by 0.01 e in the median, and by about 0.3 e at most, in perchlorates, where our DFT code's match a calculation with all the electrons."}, "notes": ["A Bader charge is not an oxidation state: in a salt it's usually smaller, and in an alloy it also counts how the atoms share the space.", "Our own script averages the atoms' charges, and gives any maximum of the density on a bond between two like atoms of a non-metal or metalloid to those atoms.", "The remaining notes are on the crystal's structure and ground state.", "r²SCAN can choose the wrong magnetic order, or give one to a crystal that really has none."], "caution": "The crystal's structure or ground state is in some doubt; see the notes after the results.", "values": {"mean_charges_e": {"Li": 0.92, "Nb": 2.75, "F": -0.77}, "mean_basin_volumes_Å3": {"Li": 2.9, "Nb": 10.2, "F": 13.5}}, "structure": {"cell": {"a": 4.914, "c": 4.628}, "sites": [["Li", "2c", "1/3", "2/3", 0], ["Nb", "1b", 0, 0, 0.5], ["F", "6k", 0.3251, 0, 0.2429]], "relaxed_in": "r²SCAN", "starting_structure": "a measured one from the Crystallography Open Database"}, "ground_state": {"method": "r²SCAN", "program": "our DFT code", "energy_above_hull_meV_per_atom": 2, "magnetic_order": "antiferromagnetic", "kind_of_order_is_decided_in_this_method": false}, "notes_on_the_results": {"notes": ["The remaining notes are on the crystal's structure and ground state.", "The magnetic order is undecided, since the lowest states are too close to rank with confidence.", "In its magnetic order, a distortion strains the crystal by up to 1.5% and shifts atoms by up to 0.02 Å, which is averaged out in the structure that is given.", "Without a U, the gap in r²SCAN of a compound with moments on an open d shell can be several times too narrow."]}, "run_times": {"this_property": ["Our DFT code, r²SCAN single point with Bader charges (36 atoms, 128 k-points, spin-polarised): 33 s on 16 vCPUs (AMD EPYC)."]}}